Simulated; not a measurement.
{"property": "formation energy and charge levels of a defect in a 2D semiconductor or insulator", "host": "monolayer MoSe₂ (2H)", "formula": "MoSe2", "defect": "N on a site of Se beside a vacancy on a site of Se in the same plane of atoms", "symbol": "N_Se–v_Se", "series": ["Atoms on a site of Se, beside a vacancy on a site of Se in the same plane of atoms, in monolayer MoSe₂, with what is put in changing", "Monolayers with N on the site of an anion beside a vacancy on the site of an anion in the same plane of atoms, with the host changing"], "method": "Plane-wave PAW DFT in our DFT code, on a free-standing monolayer that repeats only in its plane, with no symmetry and no vibrations. r²SCAN+rVV10 made 69 rough relaxations in a cell of 48 sites at one k-point, from different sites, remade bonds, random moves and net spins, and from the lowest neutral shapes among 120 relaxations in the learned potential PET-MAD and in another. r²SCAN+rVV10 relaxed the lowest few at each charge in the main cell of 108 sites at Γ, and HSE06, which has no dispersion here, relaxed the lowest few of those, and each charge's shape at the next. r²SCAN+rVV10 also tried HSE06's lowest. rev-vdW-DF2 relaxed only r²SCAN+rVV10's lowest, or failing that HSE06's. Each of these three functionals has its own lattice, which is held. Forces were brought under 0.025 eV/Å. The charges from −2 to +2 were tried. The screened hybrid is a single point on HSE06's structure. It is r²SCAN with a share of exact exchange that follows the sheet's calculated screening, from 6% at short range to 100% at long range. Spin–orbit coupling is only in the values that name it, which are single points with any moment along the normal. Each listed charge's lowest state in the main cell was tested by our DFT code's search for lower electronic states. A charged cell is corrected to a lone defect by our own form of the dielectric-slab correction (after Komsa and others, Phys. Rev. X 4, 031044), with r²SCAN+rVV10's static polarisabilities and the far atoms' potentials.", "lab_check_and_known_error": "This kind missed its lab check for levels, sites and ionisation energies, and passed it for the type of doping. The levels were measured by tunnelling in Mo and W dichalcogenides on substrates, while these sheets are free, and are themselves uncertain by 0.1 to 0.35 eV. With spin–orbit shifts added, HSE06's one-electron levels missed 21 measured depths by 0.30 eV on average (14% of the gap, against a mark of 10%), mostly by being shallower, and ordered 87% of clearly different pairs rightly. Its charge transition levels missed 12 by 0.29 eV (15%), the screened hybrid's by 0.27 (14%), and both ordered only 55% rightly. HSE06 had the measured type of doping in 24 of 26 cases, and the site, shape or spin in 10 of 14, some of them measured on thicker crystals, and two hosts' ionisation energies missed by 3% on average. Before doubtful measurements were set aside those were 25 of 29, 10 of 15 and, for three hosts, 6%. No formation energy was checked against a measurement. In r²SCAN+rVV10, and mostly in Mo and W dichalcogenides, a cell about twice as large moved formation energies and levels by 0.02 eV on average (under 1% of the mean energy or gap), though a shallow carrier's can move by 0.2. In that functional VASP repeated 49 formation energies to 0.02 eV on average (0.7% of their mean size), and 99 levels to under 0.01 eV (0.3% of the gap). In 59 cases from across this kind, a search with three times the starts found an HSE06 state that was over 0.1 eV lower (4% of a typical gap) at 10 of 195 charges, by up to 0.85 eV, though at none in a Mo or W dichalcogenide.", "definitions": "A defect counts as named while its guests stay near their sites and no other atom leaves its own by most of a bond. Other defects of the same atoms, such as swaps, weren't searched in full. Charge transition levels are thermodynamic, between the lowest shapes and spins found at each charge, and include the weakly screened energy of charging a sheet in vacuum. Of the band gaps, only the screened hybrid's and G₀W₀'s have that energy too, so a level just beyond another method's edge (a negative depth) can be inside a free sheet's gap. The screened hybrid's depths can be a few tenths of an eV too large, as its gap is mostly wider than G₀W₀'s and lacks spin–orbit coupling. A substrate or a dielectric would narrow the gap, and make donors and acceptors shallower. A carrier spreads over the cell if its mean weight on the outer half of the atoms is over 60% of that on all. A charge that is only such a carrier isn't counted, and a method that doesn't hold a charge has no value for its levels. A defect that is positive at mid-gap acts as a donor, and one that is negative as an acceptor, while a neutral one may still be a deep trap. There two charges are given where a level lies within 0.1 eV, and a neutral defect's spread carrier counts as given up. The screening length is 2π times the in-plane polarisability. One-electron levels are Kohn–Sham eigenvalues above that method's valence band, aligned by the far atoms with no charge correction. They're among the ten bands on either side of the last filled one, less those that spread over the cell. Without spin or spin–orbit coupling each holds two electrons. HSE06's solid reservoirs have r²SCAN+rVV10's cells, which are scaled to its own minimum unless they hold layers, chains or molecules. In a limit that is rich in one of the host's elements, the monolayer sets the other's, and no further compound is considered. A method in which the monolayer is unstable against its elements has no such limits. Heights count from the bent sheet, and nearest atoms are in Å from the defect's middle, with z along the normal. Moments are Hirshfeld's. A small v is a vacancy.", "notes": ["N_Se–v_Se(+1) has another spin within 0.05 eV in HSE06, so its spin is undecided.", "N_Se–v_Se(+1) has opposed moments in HSE06, which favours them, so it may be a broken-symmetry stand-in for the true spin state. Its largest moment is 0.2 μB there, and 0.0 in r²SCAN+rVV10.", "N_Se–v_Se(-2) has opposed moments in HSE06, which favours them, so it may be a broken-symmetry stand-in for the true spin state. Its largest moment is 0.7 μB there, and 0.6 in r²SCAN+rVV10.", "At the charge +2, r²SCAN+rVV10 didn't hold a further hole at the defect."], "host_values": {"lattice_constants_Å": {"HSE06": [3.281], "r²SCAN+rVV10": [3.304], "rev-vdW-DF2": [3.304]}, "bonds_in_HSE06_Å": {"Mo–Se": [2.51]}, "band_gap_eV": {"HSE06": 1.98, "screened hybrid": 2.44, "r²SCAN+rVV10": 1.57, "rev-vdW-DF2": 1.49, "r²SCAN+rVV10 with spin–orbit coupling": 1.46, "G₀W₀ from r²SCAN, on HSE06's structure": 2.18}, "valence_band_from_the_vacuum_eV": {"HSE06": -5.72, "screened hybrid": -5.99, "r²SCAN+rVV10": -5.58, "rev-vdW-DF2": -5.53, "r²SCAN+rVV10 with spin–orbit coupling": -5.48}, "static_screening_length_in_r²SCAN+rVV10_Å": 49.5, "carriers_trapped_by_the_perfect_sheet": {"about": "In the same cells and methods, the sheet with no defect was searched for a pair of holes or of electrons that traps itself, from joined atoms and broken bonds, and in HSE06 for a single carrier, from a few distortions. A positive depth means that they are lower trapped than in the band, and a negative one that the state is metastable. No barrier to trapping was calculated, and none of this was checked against a measurement.", "states": [{"carriers": "an electron", "structure_in_HSE06": "No bond is made or broken. The largest moment is 0.53 μB, on Mo.", "transition": "(0/-1)", "below_the_conduction_band_eV": {"HSE06": -0.29, "screened hybrid": -0.07}}]}, "formation_energy_eV_per_formula_unit": {"HSE06": -2.31, "r²SCAN+rVV10": -2.05, "rev-vdW-DF2": -1.85}}, "formation_energy_when_neutral_eV": {"from N₂ gas and solid Se (P3_121)": {"HSE06": 4.65, "r²SCAN+rVV10": 4.23, "rev-vdW-DF2": 3.91}, "on the two limits": "They are lower bounds, since a guest's own compounds with the host's elements may form first, which can raise them by several eV.", "Mo-rich, with N from N₂ gas": {"HSE06": 2.34, "r²SCAN+rVV10": 2.18, "rev-vdW-DF2": 2.06}, "Se-rich, with N from N₂ gas": {"HSE06": 4.65, "r²SCAN+rVV10": 4.23, "rev-vdW-DF2": 3.91}}, "energy_to_part_it_into_its_two_neutral_defects_eV": {"HSE06": 0.11, "r²SCAN+rVV10": 0.1, "rev-vdW-DF2": 0.08}, "charge_with_the_Fermi_level_at_mid_gap": {"HSE06": "-1", "screened hybrid": "-1", "r²SCAN+rVV10": "0 or -1", "rev-vdW-DF2": "-1"}, "charges_stable_within_the_gap": {"HSE06": [0, -1], "screened hybrid": [1, 0, -1]}, "charge_transition_levels": [{"transition": "(+1/0)", "from_the_vacuum_eV": {"HSE06": -5.83, "screened hybrid": -5.82, "r²SCAN+rVV10": -5.76, "rev-vdW-DF2": -5.72, "r²SCAN+rVV10 with spin–orbit coupling": -5.74}, "above_the_valence_band_eV": {"HSE06": -0.1, "screened hybrid": 0.17, "r²SCAN+rVV10": -0.18, "rev-vdW-DF2": -0.19, "r²SCAN+rVV10 with spin–orbit coupling": -0.26}, "below_the_conduction_band_eV": {"HSE06": 2.08, "screened hybrid": 2.27, "r²SCAN+rVV10": 1.75, "rev-vdW-DF2": 1.68, "r²SCAN+rVV10 with spin–orbit coupling": 1.72}}, {"transition": "(0/-1)", "from_the_vacuum_eV": {"HSE06": -4.89, "screened hybrid": -4.9, "r²SCAN+rVV10": -4.89, "rev-vdW-DF2": -4.92, "r²SCAN+rVV10 with spin–orbit coupling": -4.89}, "above_the_valence_band_eV": {"HSE06": 0.83, "screened hybrid": 1.08, "r²SCAN+rVV10": 0.69, "rev-vdW-DF2": 0.61, "r²SCAN+rVV10 with spin–orbit coupling": 0.59}, "below_the_conduction_band_eV": {"HSE06": 1.14, "screened hybrid": 1.35, "r²SCAN+rVV10": 0.88, "rev-vdW-DF2": 0.88, "r²SCAN+rVV10 with spin–orbit coupling": 0.87}}, {"transition": "(-1/-2)", "from_the_vacuum_eV": {"HSE06": -3.4, "screened hybrid": -3.37, "r²SCAN+rVV10": -3.38, "rev-vdW-DF2": -3.32, "r²SCAN+rVV10 with spin–orbit coupling": -3.38}, "above_the_valence_band_eV": {"HSE06": 2.33, "screened hybrid": 2.62, "r²SCAN+rVV10": 2.2, "rev-vdW-DF2": 2.21, "r²SCAN+rVV10 with spin–orbit coupling": 2.11}, "below_the_conduction_band_eV": {"HSE06": -0.35, "screened hybrid": -0.18, "r²SCAN+rVV10": -0.63, "rev-vdW-DF2": -0.72, "r²SCAN+rVV10 with spin–orbit coupling": -0.64}, "notes_on_the_results": {"caution": ["In HSE06 and the screened hybrid the perfect sheet's own level for trapped electrons is deeper than this one or within 0.2 eV of it, so in this step the defect holds them little better, if at all."]}}], "agreement_of_the_methods": "HSE06, r²SCAN+rVV10 and rev-vdW-DF2 agree on the sign of the formation energy from the elements, and span 0.74 eV, or 16% of the largest. HSE06, screened hybrid, r²SCAN+rVV10 and rev-vdW-DF2 agree on its charge at mid-gap, though a level lies close to there. From the vacuum, the 4 functionals' (+1/0) levels span 0.11 eV, or 6% of HSE06's gap. From the vacuum, the 4 functionals' (0/-1) levels span 0.03 eV, or 2% of HSE06's gap. From the vacuum, the 4 functionals' (-1/-2) levels span 0.08 eV, or 4% of HSE06's gap.", "states": [{"charge": 1, "method": "HSE06", "net_spin_μB": 0, "structure": "One N lies 0.83 Å inwards and 0.06 Å sideways from a site of Se, with 3 Mo at 1.95 and 1.98 (×2) Å. A site of Se is empty, and around it Mo–Mo is 3.16 (×2) and 3.31 Å, against 3.28 Å in the perfect sheet. The two sites are 3.28 Å apart, in one plane of atoms.", "largest_moments_μB": ["Mo 0.20", "Mo 0.18", "N -0.12", "Mo -0.09", "Mo 0.07", "Mo -0.06", "Mo -0.06"], "Bader_charges_e": ["N -1.17"], "one_electron_levels_in_the_gap_eV": {"HSE06": ["0.45: up, empty, 54% on Mo, 33% on Se, 13% on N", "1.40: up, empty, 73% on Mo, 26% on Se", "1.55: up, empty, 68% on Mo, 28% on Se", "0.47: down, empty, 63% on Mo, 30% on Se, 7% on N", "1.63: down, empty, 71% on Mo, 27% on Se", "1.70: down, empty, 72% on Mo, 26% on Se"], "r²SCAN+rVV10 with spin–orbit coupling": ["0.10 (×2): empty", "1.05 (×2): empty", "1.09 (×2): empty"]}, "charge_correction_eV": 0.7, "nearest_atoms": ["N 0.80 -1.40 0.69", "Mo -0.66 -0.50 -0.22", "Mo 2.34 -0.54 -0.20", "Mo 0.85 -3.20 -0.14", "Mo -2.38 2.32 -0.13", "Mo 0.78 2.30 -0.17", "Se 0.82 -1.46 -2.03", "Se 2.30 1.30 1.52", "Se -2.27 -1.36 1.52", "Se 3.99 -1.42 1.54", "Se -3.96 1.40 1.58", "Se 0.80 4.13 1.55", "Se -0.76 -4.19 1.57", "Se -2.39 4.16 1.57", "Se 2.44 -4.21 1.56", "Se -0.81 1.40 -1.84", "Mo -2.44 -3.31 -0.06"], "next_states_found": [{"higher_by_eV": {"HSE06": 0.04}, "net_spin_μB": 2, "structure": "One N lies 0.81 Å inwards from a site of Se, with 3 Mo at 1.94, 1.96 and 1.99 Å. A site of Se is empty, and around it Mo–Mo is 3.22, 3.27 and 3.44 Å, against 3.28 Å in the perfect sheet. The two sites are 3.28 Å apart, in one plane of atoms."}]}, {"charge": 0, "method": "HSE06", "net_spin_μB": 1, "structure": "One N lies 0.81 Å inwards and 0.08 Å sideways from a site of Se, with 3 Mo at 1.93, 1.99 and 2.01 Å. A site of Se is empty, and around it Mo–Mo is 3.12 (×2) and 3.31 Å, against 3.28 Å in the perfect sheet. The two sites are 3.28 Å apart, in one plane of atoms.", "largest_moments_μB": ["Mo 0.45", "N 0.20", "Mo -0.18", "Mo 0.09", "Mo 0.06", "Mo 0.06", "Mo 0.06"], "Bader_charges_e": ["N -1.17"], "one_electron_levels_in_the_gap_eV": {"HSE06": ["0.03: up, filled, 65% on Mo, 29% on Se, 6% on N", "1.54: up, empty, 74% on Mo, 24% on Se", "1.74: up, empty, 69% on Mo, 29% on Se", "0.73: down, empty, 57% on Mo, 31% on Se, 12% on N", "1.71: down, empty, 70% on Mo, 27% on Se", "1.87: down, empty, 71% on Mo, 27% on Se"], "r²SCAN+rVV10 with spin–orbit coupling": ["0.02: filled", "0.32: empty", "1.08: empty", "1.18 (×2): empty", "1.28: empty"]}, "nearest_atoms": ["N 0.80 -1.39 0.71", "Mo -0.64 -0.52 -0.23", "Mo 2.35 -0.55 -0.22", "Mo 0.84 -3.21 -0.15", "Mo -2.36 2.31 -0.15", "Mo 0.76 2.28 -0.18", "Se 0.83 -1.47 -2.04", "Se 2.30 1.28 1.51", "Se -2.28 -1.35 1.51", "Se 3.98 -1.43 1.53", "Se 0.79 4.10 1.55", "Se -3.95 1.39 1.57", "Se -0.74 -4.19 1.57", "Se -2.38 4.14 1.57", "Se 2.43 -4.20 1.55", "Se -0.81 1.38 -1.86", "Mo -2.42 -3.32 -0.07"]}, {"charge": -1, "method": "HSE06", "net_spin_μB": 0, "structure": "One N lies 0.78 Å inwards and 0.08 Å sideways from a site of Se, with 3 Mo at 1.93, 1.99 and 2.02 Å. A site of Se is empty, and around it Mo–Mo is 3.07, 3.14 and 3.32 Å, against 3.28 Å in the perfect sheet. The two sites are 3.28 Å apart, in one plane of atoms. The sheet bends by 0.1 Å across the cell.", "Bader_charges_e": ["N -1.21"], "one_electron_levels_in_the_gap_eV": {"HSE06": ["0.31: filled, 58% on Mo, 32% on Se, 10% on N", "1.81: empty, 70% on Mo, 28% on Se", "1.87: empty, 74% on Mo, 24% on Se"], "r²SCAN+rVV10 with spin–orbit coupling": ["0.24 (×2): filled", "1.30 (×2): empty", "1.34 (×2): empty"]}, "charge_correction_eV": 0.73, "nearest_atoms": ["N 0.80 -1.39 0.73", "Mo -0.63 -0.55 -0.24", "Mo 2.34 -0.55 -0.22", "Mo 0.83 -3.20 -0.16", "Mo -2.33 2.29 -0.15", "Mo 0.74 2.28 -0.18", "Se 0.83 -1.48 -2.05", "Se 2.29 1.28 1.51", "Se -2.27 -1.34 1.49", "Se 0.77 4.10 1.56", "Se 3.97 -1.42 1.53", "Se -3.94 1.39 1.57", "Se -0.74 -4.18 1.57", "Se -2.37 4.12 1.58", "Se 2.42 -4.20 1.55", "Se -0.81 1.35 -1.87", "Mo -2.41 -3.32 -0.08"]}, {"charge": -2, "method": "HSE06", "net_spin_μB": 1, "structure": "One N lies 0.78 Å inwards from a site of Se, with 3 Mo at 1.98 Å. A site of Se is empty, and around it Mo–Mo is 3.11, 3.29 and 3.35 Å, against 3.28 Å in the perfect sheet. The two sites are 3.29 Å apart, in one plane of atoms. The sheet bends by 0.2 Å across the cell.", "largest_moments_μB": ["Mo 0.74", "Mo 0.61", "Mo -0.53", "Mo 0.08", "Mo -0.07"], "Bader_charges_e": ["N -1.22"], "one_electron_levels_in_the_gap_eV": {"HSE06": ["0.14: up, filled, 68% on Mo, 29% on Se", "0.40: up, filled, 56% on Mo, 32% on Se, 12% on N", "0.94: up, filled, 65% on Mo, 30% on Se, 5% on N", "0.12: down, filled, 74% on Mo, 25% on Se", "0.29: down, filled, 70% on Mo, 28% on Se", "0.43: down, filled, 53% on Mo, 33% on Se, 14% on N"], "r²SCAN+rVV10 with spin–orbit coupling": ["0.12: filled", "0.24: filled", "0.37 (×2): filled", "1.00: filled"]}, "charge_correction_eV": 2.93, "nearest_atoms": ["N 0.80 -1.42 0.72", "Mo 2.33 -0.57 -0.20", "Mo -0.68 -0.57 -0.29", "Mo 0.84 -3.18 -0.19", "Mo -2.35 2.33 -0.16", "Mo 0.76 2.38 -0.21", "Se 0.88 -1.47 -2.09", "Se 2.27 1.31 1.49", "Se -2.26 -1.32 1.52", "Se -3.93 1.41 1.56", "Se 3.98 -1.40 1.54", "Se -0.73 -4.16 1.55", "Se -2.36 4.16 1.56", "Se 0.78 4.16 1.56", "Se 2.41 -4.18 1.54", "Se -0.79 1.38 -1.86", "Mo -2.42 -3.28 -0.09"]}], "run_times": ["r²SCAN+rVV10 single point in our DFT code (48 atoms): 16 s on 4 vCPUs (AMD EPYC).", "r²SCAN+rVV10 rough relaxations of the search, up to eight in turn, in our DFT code, 20 runs (47 atoms): 32 to 3,779 s each on 4 vCPUs (AMD EPYC, Intel Xeon).", "relaxations with a learned potential, and not DFT (47 atoms): 3 s on one shared H100.", "relaxations with the learned potential PET-MAD, and not DFT (47 atoms): 82 s on 16 vCPUs (AMD EPYC).", "r²SCAN+rVV10 single point in our DFT code, 6 runs (107 to 108 atoms): 47 to 199 s each on 16 vCPUs (AMD EPYC, Intel Xeon).", "r²SCAN+rVV10 relaxation in our DFT code, 9 runs (107 atoms): 76 to 644 s each on 16 vCPUs (AMD EPYC, Intel Xeon).", "HSE06 single point in our DFT code (108 atoms): 20 s on one H200.", "HSE06 relaxation in our DFT code, 6 runs (107 atoms): 16 to 53 s each on one H100.", "HSE06 search for a lower electronic state in our DFT code, 4 runs (107 atoms): 67 to 174 s each on one H100.", "r²SCAN+rVV10 search for a lower electronic state in our DFT code, 4 runs (107 atoms): 626 to 925 s each on 16 vCPUs (AMD EPYC, Intel Xeon).", "screened hybrid single point in our DFT code (108 atoms): 43 s on one H200.", "screened hybrid single point with a search for a lower electronic state in our DFT code, 4 runs (107 atoms): 63 to 183 s each on one H100.", "rev-vdW-DF2 single point in our DFT code (108 atoms): 37 s on 16 vCPUs (AMD EPYC).", "rev-vdW-DF2 relaxation with a search for a lower electronic state in our DFT code, 4 runs (107 atoms): 84 to 839 s each on 16 vCPUs (Intel Xeon).", "r²SCAN+rVV10 spin–orbit single point in our DFT code (108 atoms): 20 s on one H200.", "r²SCAN+rVV10 spin–orbit single point with a search for a lower electronic state in our DFT code, 4 runs (107 atoms): 26 to 64 s each on one H100."]}